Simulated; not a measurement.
{"formula": "MgNi2O4", "space_group": "C2/m", "property": "magnetic ground state among collinear orders", "method": {"name": "r²SCAN+U (U = 2.4 eV on Ni)", "program": "dft", "known_error": "On oxides and halides with a U in our tests, it told rightly whether a magnet has a net moment or is an antiferromagnet in 158 of 184, missed measured ordered moments by 0.3 μB on average, and gave an order to 10 of 11 that really have none. Its competing phases and elements may have used any of our builds. Put on one zero, their energies agreed within 0.13 meV per atom in nine of ten, but about one magnetic run in fifty ended in another state."}, "notes": ["The moments are spins alone, and a site's is that within a sphere whose radius is about 0.4 of its atom's shortest bond.", "A label such as Ni3 counts that element's sites, in the structure's order.", "In our tests on oxides of divalent Mn or Ni, the gap in r²SCAN with a U was mostly too narrow, by up to 1.8 eV.", "With a U, an order of the d orbitals can distort a crystal far more than it really does."], "caution": "Some of these results are doubtful; see the notes after them.", "values": {"magnetic_order": "ferromagnetic", "kind_of_order_is_decided_in_this_method": true, "net_moment_μB_per_formula_unit": 2.0, "magnetisation_T": 0.33, "site_moments_μB": {"Ni3": 0.97, "Ni1": 1.66, "Ni2": 0.06, "O1": 0.12, "O2": -0.05}, "list_of_orders_from_another_structure_or_filling": [{"order": "parallel spins", "energy_meV_per_magnetic_atom": 0}, {"order": "spins opposed in half of the Ni–Ni pairs at 2.91 Å and half at 5.04 Å", "energy_meV_per_magnetic_atom": 13.7}, {"order": "spins opposed in 2/3 of the Ni–Ni pairs at 2.91 Å and 2/3 at 5.04 Å", "energy_meV_per_magnetic_atom": 18.2}, {"order": "spins opposed in 1/3 of the Ni–Ni pairs at 2.91 Å and 2/3 at 5.04 Å", "energy_meV_per_magnetic_atom": 21}]}, "structure": {"cell": {"a": 10.042, "b": 5.806, "c": 5.89, "beta": 125.84}, "sites": [["Mg", "4i", 0.375, 0, 0.6021], ["Ni", "2a", 0, 0, 0], ["Ni", "2c", 0, 0, 0.5], ["Ni", "4e", 0.25, 0.25, 0], ["O", "4i", 0.2308, 0, 0.725], ["O", "4i", 0.2456, 0, 0.1954], ["O", "8j", 0.016, 0.2236, 0.7468]], "relaxed_in": "r²SCAN+U (U = 2.4 eV on Ni)", "starting_structure": "a calculated one from the Materials Project"}, "ground_state": {"method": "r²SCAN+U", "program": "dft", "energy_above_hull_meV_per_atom": 40}, "notes_on_the_results": {"notes": ["By their coarse meshes of k-points, the list's energies can be several meV off.", "The runs in the list of orders had another structure, spin state or filling of the orbitals than the ground state, so their energies don't measure the coupling of its spins.", "The crystal's relaxation began in space group Fd-3m with 14 atoms in the primitive cell, and didn't keep that symmetry.", "Another structure of this formula, one from our own calculations in space group Imma, lies 36 meV per atom below the crystal.", "This is the lowest state found from 14 collinear starts. The list's distances and energies, per magnetic atom, are from rougher runs with fewer k-points, on the structure to which parallel spins first relaxed. With the two compared states relaxed and with the full k-points, the best other state (spins opposed in none of the pairs at 2.91 Å and half at 5.04 Å) lies 3.1 meV per magnetic atom higher. The list leaves out further states. The atoms that count as magnetic here are 3/4 of the Ni.", "Parallel spins end 45 meV per magnetic atom lower from a later start than from their first one, which may come from another structure, other moments or another filling of the orbitals.", "The electrons with a U may settle in several states, and this is the lowest that a search found in this cell. The orbitals with a U have less symmetry than the starting structure, and the atoms were free to follow."]}}